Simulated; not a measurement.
{"pair": "Al–Bi", "atomic_numbers": [13, 83], "series": ["Short-range repulsion between Al and another atom", "Short-range repulsion between Bi and another atom"], "about": "The energy of two neutral atoms as they're pushed together, over that of the separate atoms in the same method. It sets how an ion scatters and slows in plasma etching, sputtering and implantation. Each value is that of the lowest electronic state found with the nuclei at rest. A real collision can be too fast to stay in that state, and can eject electrons, and in a solid the neighbours change the last few eV.", "method": "All-electron calculations in PySCF, spin-unrestricted, with scalar relativity (spin-free X2C), Gaussian nuclei, density fitting and no spin–orbit coupling. The basis is Dyall's uncontracted all-electron triple-zeta one, to which we added even-tempered diffuse functions, and d and f functions in its gaps. It has no counterpoise correction. Of the functionals, r²SCAN is the main one, and only ωB97M-V has a term for dispersion.", "search": "At each distance r²SCAN searched the spins and the numbers of filled σ, π, δ and φ orbitals, in the like double-zeta basis, with real orbitals and the symmetry C2v. It moved one electron at a time, tried the neighbouring distances' configurations and orbitals, and tried opposite spins on the two atoms. The other methods ranked up to twelve of its configurations within 2 eV of its lowest, in that basis. Its own lowest few and each of theirs were then run in the triple-zeta basis, where each method gives its lowest. They all start from r²SCAN's orbitals, so they can miss a state that it puts higher or lacks, as where Hartree–Fock would part the two spins further, or slide into another of the same symmetry. No solution's stability was tested, so one may be a saddle point, and too high. For each free atom, up to eight within 2 eV were run in every method. A d-block atom was also run from every high-spin filling of its s and d orbitals, and of their hybrids. Under about 100 eV, Hartree–Fock then made a like search of its own for the pair, and gives the lower of its two results. MP2 and CCSD(T) weren't run on that search's states.", "correlated_methods": "CCSD(T) is unrestricted MP2 in the triple-zeta basis, plus the difference between CCSD(T) and MP2 in the double-zeta one, without its highest empty orbitals. For the pair it's the lowest over the configurations that are lowest in r²SCAN, ωB97M-V or MP2. A run with an amplitude over 0.6 has broken down, and isn't counted, for the pair or for an atom. CCSD(T) also needs the same Hartree–Fock determinant in both bases. So under 100 eV it isn't given where a jump in the difference between their MP2 correlation energies suggests otherwise, as at about 0.2% of points. MP2 and CCSD(T) correlate the outer 18 of the 96 electrons, and are given only at distances where a gap still lies between those and the rest. In MP2 tests of four heavy pairs that freeze shallow shells, that raised the repulsion by up to 4% at 20 to 110 eV, and by up to 16% at a few eV.", "formulas": "ZBL, Kr–C and Molière aren't calculations of this pair. They're the general screened Coulomb formulas that simulators of sputtering and implantation use, with the last two on Firsov's screening length, as in SDTrimSP's manual (Mutzke et al., report IPP 2019-02).", "numerical_checks": "A sample of 89 pairs was searched again, about twice as widely. Atoms with open d shells are the hardest to search, and there is one such atom in 39 of those pairs, and two in 14. Of the sample's 1845 distances, the second search was over 0.05 eV lower at 5 (at worst by 0.08 eV, for Mg–La at 2.2 Å, or 4% of its energy of 2.11 eV), and the first at 4 (at worst by 0.12 eV, for Br–Zr at 2 Å, or 7.1% of its energy of -1.67 eV). At 24 test geometries of 12 pairs, a much finer grid, exact integrals on the same density, and dropping fewer nearly dependent functions each moved r²SCAN's repulsion by at most 0.004 eV, and at most 0.7%.", "lab_check": "This sort of pair hasn't been checked against measurements, which we have only for pairs of noble gases. Pairs of noble gases missed our check against 26 curves of 14 pairs, which were fitted to the scattering of fast beams between 1954 and 1974, and mostly come from one review (Leonas, Sov. Phys. Usp. 15, 266 (1973)). At the middles of those curves, from 0.4 to 78 eV, r²SCAN's closest approach is off by a mean 5.4% (the mark was 5%, the signed mean is +3.7% and the worst 13%), CCSD(T)'s by 5.4% and the ZBL formula's by 9.7%. In its changes between pairs, of a mean 0.61 Å, r²SCAN is off by 21% (the mark was a third), with the right sign in 219 of the 222 over 0.1 Å.", "doubts": ["All the methods lack spin–orbit coupling, which is strong in Bi. In rough tests of six pairs with W, Pt, Pb or Bi (smeared r²SCAN without spin, in the double-zeta basis), it raised the repulsion by 8 to 48% at 2 to 5 eV, and moved it by up to 5% near 35 eV, and by at most 0.6% over 200 eV. So the last few eV are probably too low, and the free atom's spin needn't be the real one's."], "free_atoms_in_r²SCAN": {"Al": {"spin": 1, "highest_filled_level_eV": -3.33}, "Bi": {"spin": 3, "highest_filled_level_eV": -5.56}}, "energies_eV": [{"distance_Å": 0.25, "r²SCAN": 10113.8, "LDA": 10095.5, "PBE0": 10110.0, "ωB97M-V": 10113.4, "Hartree–Fock": 10125.9, "ZBL": 10788.4, "Kr–C": 9992.5, "Molière": 10137.8}, {"distance_Å": 0.3, "r²SCAN": 6512.4, "LDA": 6496.6, "PBE0": 6509.0, "ωB97M-V": 6511.8, "Hartree–Fock": 6521.6, "ZBL": 6955.9, "Kr–C": 6432.5, "Molière": 6798.2}, {"distance_Å": 0.35, "r²SCAN": 4409.9, "LDA": 4396.0, "PBE0": 4407.2, "ωB97M-V": 4409.9, "Hartree–Fock": 4418.5, "ZBL": 4684.1, "Kr–C": 4315.6, "Molière": 4767.3}, {"distance_Å": 0.4, "r²SCAN": 3090.7, "LDA": 3078.3, "PBE0": 3088.5, "ωB97M-V": 3090.9, "Hartree–Fock": 3098.5, "ZBL": 3263.3, "Kr–C": 2989.0, "Molière": 3448.4}, {"distance_Å": 0.45, "r²SCAN": 2212.8, "LDA": 2202.5, "PBE0": 2210.9, "ωB97M-V": 2213.2, "Hartree–Fock": 2219.3, "ZBL": 2336.2, "Kr–C": 2124.0, "Molière": 2550.1}, {"distance_Å": 0.5, "r²SCAN": 1615.6, "LDA": 1606.7, "PBE0": 1614.0, "ωB97M-V": 1616.0, "Hartree–Fock": 1621.3, "MP2": 1619.7, "CCSD(T)": 1619.6, "ZBL": 1710.1, "Kr–C": 1541.8, "Molière": 1916.8}, {"distance_Å": 0.6, "r²SCAN": 917.0, "LDA": 909.4, "PBE0": 915.7, "ωB97M-V": 916.9, "Hartree–Fock": 922.2, "MP2": 920.0, "CCSD(T)": 920.0, "ZBL": 965.3, "Kr–C": 855.2, "Molière": 1120.8}, {"distance_Å": 0.7, "r²SCAN": 556.8, "LDA": 550.5, "PBE0": 555.9, "ωB97M-V": 556.9, "Hartree–Fock": 562.7, "MP2": 560.3, "CCSD(T)": 560.3, "ZBL": 574.2, "Kr–C": 500.0, "Molière": 676.5}, {"distance_Å": 0.8, "r²SCAN": 345.8, "LDA": 340.6, "PBE0": 345.3, "ωB97M-V": 346.0, "Hartree–Fock": 351.5, "MP2": 348.7, "CCSD(T)": 348.9, "ZBL": 355.0, "Kr–C": 303.9, "Molière": 417.3}, {"distance_Å": 0.9, "r²SCAN": 215.8, "LDA": 211.7, "PBE0": 215.4, "ωB97M-V": 215.9, "Hartree–Fock": 220.1, "MP2": 217.6, "CCSD(T)": 217.9, "ZBL": 226.3, "Kr–C": 190.1, "Molière": 261.6}, {"distance_Å": 1.0, "r²SCAN": 136.8, "LDA": 133.6, "PBE0": 136.6, "ωB97M-V": 136.8, "Hartree–Fock": 140.3, "MP2": 137.8, "CCSD(T)": 138.1, "ZBL": 147.9, "Kr–C": 121.5, "Molière": 166.1}, {"distance_Å": 1.1, "r²SCAN": 88.57, "LDA": 85.93, "PBE0": 88.48, "ωB97M-V": 88.6, "Hartree–Fock": 91.64, "MP2": 89.18, "CCSD(T)": 89.53, "ZBL": 98.73, "Kr–C": 78.97, "Molière": 106.5}, {"distance_Å": 1.2, "r²SCAN": 58.48, "LDA": 56.22, "PBE0": 58.46, "ωB97M-V": 58.5, "Hartree–Fock": 61.35, "MP2": 58.84, "CCSD(T)": 59.2, "ZBL": 67.18, "Kr–C": 51.95, "Molière": 68.9}, {"distance_Å": 1.3, "r²SCAN": 39.09, "LDA": 37.09, "PBE0": 39.12, "ωB97M-V": 39.11, "Hartree–Fock": 41.89, "MP2": 39.3, "CCSD(T)": 39.68, "ZBL": 46.5, "Kr–C": 34.52, "Molière": 44.87}, {"distance_Å": 1.4, "r²SCAN": 26.2, "LDA": 24.39, "PBE0": 26.25, "ωB97M-V": 26.23, "Hartree–Fock": 28.97, "MP2": 26.31, "CCSD(T)": 26.69, "ZBL": 32.7, "Kr–C": 23.11, "Molière": 29.39}, {"distance_Å": 1.5, "r²SCAN": 17.43, "LDA": 15.74, "PBE0": 17.48, "ωB97M-V": 17.46, "Hartree–Fock": 20.16, "MP2": 17.44, "CCSD(T)": 17.83, "ZBL": 23.33, "Kr–C": 15.58, "Molière": 19.35}, {"distance_Å": 1.6, "r²SCAN": 11.35, "LDA": 9.777, "PBE0": 11.4, "ωB97M-V": 11.39, "Hartree–Fock": 14.05, "MP2": 11.3, "CCSD(T)": 11.67, "ZBL": 16.87, "Kr–C": 10.55, "Molière": 12.8}, {"distance_Å": 1.8, "r²SCAN": 4.175, "LDA": 2.78, "PBE0": 4.22, "ωB97M-V": 4.237, "Hartree–Fock": 6.734, "MP2": 4.029, "CCSD(T)": 4.367, "ZBL": 9.129, "Kr–C": 4.905, "Molière": 5.663}, {"distance_Å": 2.0, "r²SCAN": 0.832, "LDA": -0.434, "PBE0": 0.866, "ωB97M-V": 0.901, "Hartree–Fock": 2.886, "MP2": 0.637, "CCSD(T)": 0.92, "ZBL": 5.14, "Kr–C": 2.311, "Molière": 2.537}, {"distance_Å": 2.2, "r²SCAN": -0.815, "LDA": -1.692, "PBE0": -0.771, "ωB97M-V": -0.691, "Hartree–Fock": 0.861, "MP2": -0.705, "CCSD(T)": -0.503, "ZBL": 2.986, "Kr–C": 1.1, "Molière": 1.148}, {"distance_Å": 2.4, "r²SCAN": -1.569, "LDA": -2.334, "PBE0": -1.52, "ωB97M-V": -1.443, "Hartree–Fock": 0.025, "MP2": -1.305, "CCSD(T)": -1.267, "ZBL": 1.777, "Kr–C": 0.528, "Molière": 0.524}], "closest_approach": {"about": "The turning point of a head-on collision with that energy in the centre-of-mass frame, by interpolating each method's energies.", "values": [{"energy_eV": 1, "distance_Å": {"r²SCAN": 1.986, "LDA": 1.889, "PBE0": 1.988, "ωB97M-V": 1.991, "Hartree–Fock": 2.181, "MP2": 1.967, "CCSD(T)": 1.992, "ZBL": 2.63, "Kr–C": 2.226, "Molière": 2.235}, "formulas'_errors_in_%_of_r²SCAN's_distance": {"ZBL": 32.5, "Kr–C": 12.1, "Molière": 12.6}, "of_the_methods_but_Hartree–Fock": {"spread_in_%_of_r²SCAN's_distance": 5.2, "against_ZBL": "all stop the atoms closer together"}}, {"energy_eV": 3, "distance_Å": {"r²SCAN": 1.855, "LDA": 1.791, "PBE0": 1.857, "ωB97M-V": 1.858, "Hartree–Fock": 1.992, "MP2": 1.845, "CCSD(T)": 1.861, "ZBL": 2.198, "Kr–C": 1.93, "Molière": 1.958}, "formulas'_errors_in_%_of_r²SCAN's_distance": {"ZBL": 18.5, "Kr–C": 4.1, "Molière": 5.6}, "of_the_methods_but_Hartree–Fock": {"spread_in_%_of_r²SCAN's_distance": 3.8, "against_ZBL": "all stop the atoms closer together"}}, {"energy_eV": 10, "distance_Å": {"r²SCAN": 1.628, "LDA": 1.596, "PBE0": 1.629, "ωB97M-V": 1.629, "Hartree–Fock": 1.694, "MP2": 1.626, "CCSD(T)": 1.634, "ZBL": 1.769, "Kr–C": 1.614, "Molière": 1.66}, "formulas'_errors_in_%_of_r²SCAN's_distance": {"ZBL": 8.7, "Kr–C": -0.9, "Molière": 2.0}, "of_the_methods_but_Hartree–Fock": {"spread_in_%_of_r²SCAN's_distance": 2.4, "against_ZBL": "all stop the atoms closer together"}}, {"energy_eV": 30, "distance_Å": {"r²SCAN": 1.366, "LDA": 1.351, "PBE0": 1.367, "ωB97M-V": 1.366, "Hartree–Fock": 1.39, "MP2": 1.367, "CCSD(T)": 1.371, "ZBL": 1.425, "Kr–C": 1.335, "Molière": 1.395}, "formulas'_errors_in_%_of_r²SCAN's_distance": {"ZBL": 4.3, "Kr–C": -2.3, "Molière": 2.1}, "of_the_methods_but_Hartree–Fock": {"spread_in_%_of_r²SCAN's_distance": 1.4, "against_ZBL": "all stop the atoms closer together"}}, {"energy_eV": 100, "distance_Å": {"r²SCAN": 1.072, "LDA": 1.065, "PBE0": 1.071, "ωB97M-V": 1.072, "Hartree–Fock": 1.079, "MP2": 1.073, "CCSD(T)": 1.074, "ZBL": 1.097, "Kr–C": 1.045, "Molière": 1.114}, "formulas'_errors_in_%_of_r²SCAN's_distance": {"ZBL": 2.3, "Kr–C": -2.5, "Molière": 4.0}, "of_the_methods_but_Hartree–Fock": {"spread_in_%_of_r²SCAN's_distance": 0.8, "against_ZBL": "all stop the atoms closer together"}}, {"energy_eV": 300, "distance_Å": {"r²SCAN": 0.83, "LDA": 0.827, "PBE0": 0.83, "ωB97M-V": 0.83, "Hartree–Fock": 0.834, "MP2": 0.832, "CCSD(T)": 0.832, "ZBL": 0.837, "Kr–C": 0.803, "Molière": 0.87}, "formulas'_errors_in_%_of_r²SCAN's_distance": {"ZBL": 0.8, "Kr–C": -3.3, "Molière": 4.9}, "of_the_methods_but_Hartree–Fock": {"spread_in_%_of_r²SCAN's_distance": 0.6, "against_ZBL": "all stop the atoms closer together"}}, {"energy_eV": 1000, "distance_Å": {"r²SCAN": 0.584, "LDA": 0.582, "PBE0": 0.584, "ωB97M-V": 0.584, "Hartree–Fock": 0.585, "MP2": 0.584, "CCSD(T)": 0.584, "ZBL": 0.594, "Kr–C": 0.572, "Molière": 0.622}, "formulas'_errors_in_%_of_r²SCAN's_distance": {"ZBL": 1.7, "Kr–C": -1.9, "Molière": 6.6}, "of_the_methods_but_Hartree–Fock": {"spread_in_%_of_r²SCAN's_distance": 0.3, "against_ZBL": "all stop the atoms closer together"}}, {"energy_eV": 3000, "distance_Å": {"r²SCAN": 0.4043, "LDA": 0.4037, "PBE0": 0.4042, "ωB97M-V": 0.4044, "Hartree–Fock": 0.4047, "ZBL": 0.4122, "Kr–C": 0.3995, "Molière": 0.4227}, "formulas'_errors_in_%_of_r²SCAN's_distance": {"ZBL": 2.0, "Kr–C": -1.2, "Molière": 4.5}, "of_the_methods_but_Hartree–Fock": {"spread_in_%_of_r²SCAN's_distance": 0.1, "against_ZBL": "all stop the atoms closer together"}}]}, "momentum_transfer_cross_section": {"about": "The classical scattering integral of 1 − cos θ over the impact area, at that energy in the centre-of-mass frame, by our own quadrature. A calculated curve counts only where it's positive, so the pair's attraction is left out. The nuclear stopping is the energy that the moving atom loses to one at rest, integrated over the impact area, and so is that area times half its loss in a head-on collision. It's for the elements' mean masses, and leaves out electronic stopping.", "values": [{"energy_eV": 100, "area_Å²": {"r²SCAN": 4.23, "LDA": 4.17, "PBE0": 4.23, "ωB97M-V": 4.23, "Hartree–Fock": 4.29, "MP2": 4.24, "CCSD(T)": 4.25, "ZBL": 4.43, "Kr–C": 3.99, "Molière": 4.48}, "formulas'_errors_in_%_of_r²SCAN's_area": {"ZBL": 4.8, "Kr–C": -5.5, "Molière": 5.9}, "nuclear_stopping": {"Al on Bi": {"energy_in_the_laboratory_eV": 113, "eV_Å²": {"r²SCAN": 96.7, "ZBL": 101.0}}, "Bi on Al": {"energy_in_the_laboratory_eV": 875, "eV_Å²": {"r²SCAN": 749.0, "ZBL": 785.0}}}}, {"energy_eV": 300, "area_Å²": {"r²SCAN": 2.59, "LDA": 2.57, "PBE0": 2.59, "ωB97M-V": 2.59, "Hartree–Fock": 2.61, "MP2": 2.6, "CCSD(T)": 2.6, "ZBL": 2.65, "Kr–C": 2.43, "Molière": 2.83}, "formulas'_errors_in_%_of_r²SCAN's_area": {"ZBL": 2.3, "Kr–C": -6.0, "Molière": 9.2}, "nuclear_stopping": {"Al on Bi": {"energy_in_the_laboratory_eV": 339, "eV_Å²": {"r²SCAN": 178.0, "ZBL": 182.0}}, "Bi on Al": {"energy_in_the_laboratory_eV": 2624, "eV_Å²": {"r²SCAN": 1380.0, "ZBL": 1410.0}}}}, {"energy_eV": 1000, "area_Å²": {"r²SCAN": 1.36, "LDA": 1.35, "PBE0": 1.36, "ωB97M-V": 1.36, "Hartree–Fock": 1.37, "MP2": 1.37, "CCSD(T)": 1.37, "ZBL": 1.39, "Kr–C": 1.29, "Molière": 1.53}, "formulas'_errors_in_%_of_r²SCAN's_area": {"ZBL": 1.8, "Kr–C": -5.5, "Molière": 12.1}, "nuclear_stopping": {"Al on Bi": {"energy_in_the_laboratory_eV": 1129, "eV_Å²": {"r²SCAN": 312.0, "ZBL": 317.0}}, "Bi on Al": {"energy_in_the_laboratory_eV": 8745, "eV_Å²": {"r²SCAN": 2410.0, "ZBL": 2460.0}}}}, {"energy_eV": 3000, "area_Å²": {"r²SCAN": 0.677, "LDA": 0.674, "PBE0": 0.676, "ωB97M-V": 0.677, "Hartree–Fock": 0.678, "ZBL": 0.7, "Kr–C": 0.656, "Molière": 0.758}, "formulas'_errors_in_%_of_r²SCAN's_area": {"ZBL": 3.5, "Kr–C": -3.1, "Molière": 12.1}, "nuclear_stopping": {"Al on Bi": {"energy_in_the_laboratory_eV": 3387, "eV_Å²": {"r²SCAN": 464.0, "ZBL": 481.0}}, "Bi on Al": {"energy_in_the_laboratory_eV": 26236, "eV_Å²": {"r²SCAN": 3600.0, "ZBL": 3720.0}}}}]}, "electronic_states": {"about": "In r²SCAN. The screening is the energy as a share of the bare nuclei's repulsion. The spin is the excess of electrons with one spin over those with the other, or 2S. Where S² is well over S(S + 1), the determinant mixes several spin states, and its spin needn't be the true ground state's. Other methods' spins are given where their lowest configuration's differs. A dipole is positive if the second atom's end is. The next configuration's energy is over the lowest's, and is given only where one that was run lies within 1 eV. It has to differ in its numbers of σ, π, δ or φ electrons, or of doubly filled orbitals.", "values": [{"distance_Å": 0.25, "screening": 0.163, "electrons": "35 σ, 40 π, 17 δ, 4 φ", "spin": 2, "S²": 2.01, "highest_filled_level_eV": -2.18, "dipole_D": 0.3, "spin_in_other_methods": {"LDA": 0, "PBE0": 0, "ωB97M-V": 0, "Hartree–Fock": 0}, "starts_tried": 14}, {"distance_Å": 0.3, "screening": 0.126, "electrons": "35 σ, 40 π, 17 δ, 4 φ", "spin": 2, "S²": 2.0, "highest_filled_level_eV": -1.57, "dipole_D": 1.51, "spin_in_other_methods": {"LDA": 0, "PBE0": 0, "ωB97M-V": 0, "Hartree–Fock": 0}, "next_configuration_eV": 0.03, "starts_tried": 14}, {"distance_Å": 0.35, "screening": 0.0993, "electrons": "35 σ, 40 π, 17 δ, 4 φ", "spin": 2, "S²": 2.0, "highest_filled_level_eV": -1.54, "dipole_D": 2.54, "spin_in_other_methods": {"PBE0": 0, "ωB97M-V": 0, "Hartree–Fock": 0}, "next_configuration_eV": 0.37, "starts_tried": 18}, {"distance_Å": 0.4, "screening": 0.0796, "electrons": "35 σ, 40 π, 17 δ, 4 φ", "spin": 2, "S²": 2.0, "highest_filled_level_eV": -1.39, "dipole_D": 2.5, "spin_in_other_methods": {"LDA": 0, "PBE0": 0, "ωB97M-V": 0}, "next_configuration_eV": 0.17, "starts_tried": 17}, {"distance_Å": 0.45, "screening": 0.0641, "electrons": "35 σ, 41 π, 16 δ, 4 φ", "spin": 2, "S²": 2.0, "highest_filled_level_eV": -2.56, "dipole_D": -0.42, "next_configuration_eV": 0.32, "starts_tried": 18}, {"distance_Å": 0.5, "screening": 0.052, "electrons": "35 σ, 41 π, 16 δ, 4 φ", "spin": 2, "S²": 2.01, "highest_filled_level_eV": -2.5, "dipole_D": -0.95, "spin_in_other_methods": {"LDA": 0, "MP2": 0, "CCSD(T)": 0}, "next_configuration_eV": 0.36, "starts_tried": 17}, {"distance_Å": 0.6, "screening": 0.0354, "electrons": "36 σ, 40 π, 16 δ, 4 φ", "spin": 0, "S²": 0.0, "highest_filled_level_eV": -2.97, "dipole_D": 1.41, "spin_in_other_methods": {"Hartree–Fock": 2}, "next_configuration_eV": 0.16, "starts_tried": 15}, {"distance_Å": 0.7, "screening": 0.0251, "electrons": "36 σ, 40 π, 16 δ, 4 φ", "spin": 0, "S²": 0.0, "highest_filled_level_eV": -3.86, "dipole_D": 0.12, "starts_tried": 9}, {"distance_Å": 0.8, "screening": 0.0178, "electrons": "36 σ, 40 π, 16 δ, 4 φ", "spin": 0, "S²": 0.0, "highest_filled_level_eV": -7.1, "dipole_D": -0.31, "starts_tried": 6}, {"distance_Å": 0.9, "screening": 0.0125, "electrons": "36 σ, 40 π, 16 δ, 4 φ", "spin": 0, "S²": 0.0, "highest_filled_level_eV": -7.26, "dipole_D": 0.02, "starts_tried": 5}, {"distance_Å": 1.0, "screening": 0.0088, "electrons": "36 σ, 40 π, 16 δ, 4 φ", "spin": 0, "S²": 0.0, "highest_filled_level_eV": -7.22, "dipole_D": -0.06, "starts_tried": 5}, {"distance_Å": 1.1, "screening": 0.00627, "electrons": "36 σ, 40 π, 16 δ, 4 φ", "spin": 0, "S²": 0.0, "highest_filled_level_eV": -6.91, "dipole_D": -0.23, "starts_tried": 5}, {"distance_Å": 1.2, "screening": 0.00452, "electrons": "36 σ, 40 π, 16 δ, 4 φ", "spin": 0, "S²": 0.0, "highest_filled_level_eV": -6.69, "dipole_D": -0.39, "starts_tried": 5}, {"distance_Å": 1.3, "screening": 0.00327, "electrons": "36 σ, 40 π, 16 δ, 4 φ", "spin": 0, "S²": 0.0, "highest_filled_level_eV": -6.51, "dipole_D": -0.55, "starts_tried": 5}, {"distance_Å": 1.4, "screening": 0.00236, "electrons": "36 σ, 40 π, 16 δ, 4 φ", "spin": 0, "S²": 0.0, "highest_filled_level_eV": -6.33, "dipole_D": -0.74, "starts_tried": 6}, {"distance_Å": 1.5, "screening": 0.00168, "electrons": "36 σ, 40 π, 16 δ, 4 φ", "spin": 0, "S²": 0.0, "highest_filled_level_eV": -6.15, "dipole_D": -0.95, "starts_tried": 7}, {"distance_Å": 1.6, "screening": 0.00117, "electrons": "36 σ, 40 π, 16 δ, 4 φ", "spin": 0, "S²": 0.0, "highest_filled_level_eV": -5.96, "dipole_D": -1.18, "starts_tried": 7}, {"distance_Å": 1.8, "screening": 0.000484, "electrons": "36 σ, 40 π, 16 δ, 4 φ", "spin": 0, "S²": 0.0, "highest_filled_level_eV": -5.6, "dipole_D": -1.61, "starts_tried": 8}, {"distance_Å": 2.0, "screening": 0.000107, "electrons": "36 σ, 40 π, 16 δ, 4 φ", "spin": 0, "S²": 0.0, "highest_filled_level_eV": -5.29, "dipole_D": -1.93, "spin_in_other_methods": {"Hartree–Fock": 2}, "next_configuration_eV": 0.28, "starts_tried": 13}, {"distance_Å": 2.2, "screening": -0.000115, "electrons": "37 σ, 39 π, 16 δ, 4 φ", "spin": 2, "S²": 2.01, "highest_filled_level_eV": -5.05, "dipole_D": -0.77, "spin_in_other_methods": {"LDA": 0, "MP2": 0, "CCSD(T)": 0}, "next_configuration_eV": 0.3, "starts_tried": 17}, {"distance_Å": 2.4, "screening": -0.000242, "electrons": "37 σ, 39 π, 16 δ, 4 φ", "spin": 2, "S²": 2.02, "highest_filled_level_eV": -4.76, "dipole_D": -1.06, "next_configuration_eV": 0.57, "starts_tried": 18}]}, "convergence_with_the_basis": [{"distance_Å": 0.4, "r²SCAN_eV": {"double_zeta": 3122.8, "triple_zeta": 3090.7, "quadruple_zeta": 3087.3}, "triple_over_quadruple_in_%": 0.1}, {"distance_Å": 0.8, "r²SCAN_eV": {"double_zeta": 350.0, "triple_zeta": 345.8, "quadruple_zeta": 345.2}, "triple_over_quadruple_in_%": 0.2}, {"distance_Å": 1.4, "r²SCAN_eV": {"double_zeta": 26.61, "triple_zeta": 26.2, "quadruple_zeta": 26.13}, "triple_over_quadruple_in_%": 0.3}, {"distance_Å": 1.8, "r²SCAN_eV": {"double_zeta": 4.307, "triple_zeta": 4.175, "quadruple_zeta": 4.14}, "triple_over_quadruple_in_%": 0.8}], "against_VASP": {"about": "How close VASP's PAW files can come. These are other runs than those above: r²SCAN without spin and with Fermi smearing of 0.3 eV, for the pair and its atoms, so that both codes treat spin and occupations alike. The values are free energies. VASP had its PBE-made files, a cubic box of 11 Å and the stated cutoff. Its error is against PySCF with all electrons, and includes those of its frozen cores, its overlapping spheres, its cutoff and its box, and that of PySCF's basis. The box's reached 3.5% in tests with Cs, at 3 eV. VASP's error is given as a percentage only where the all-electron repulsion is over 3 eV. A null is a run that didn't converge or finish, as VASP's may not where its spheres overlap far.", "values": [{"distance_Å": 0.9, "all_electrons_eV": 215.3, "VASP_eV": {"Al and Bi at 400 eV": 82.08, "Al and Bi_d at 400 eV": 96.51, "Al_sv_GW and Bi_sv_GW at 900 eV": null}, "error_in_%": {"Al and Bi at 400 eV": -61.9, "Al and Bi_d at 400 eV": -55.2}}, {"distance_Å": 1.0, "all_electrons_eV": 136.3, "VASP_eV": {"Al and Bi at 400 eV": 64.37, "Al and Bi_d at 400 eV": 74.14, "Al_sv_GW and Bi_sv_GW at 900 eV": null}, "error_in_%": {"Al and Bi at 400 eV": -52.8, "Al and Bi_d at 400 eV": -45.6}}, {"distance_Å": 1.1, "all_electrons_eV": 88.1, "VASP_eV": {"Al and Bi at 400 eV": 50.22, "Al and Bi_d at 400 eV": 58.03, "Al_sv_GW and Bi_sv_GW at 900 eV": 62.43}, "error_in_%": {"Al and Bi at 400 eV": -43.0, "Al and Bi_d at 400 eV": -34.1, "Al_sv_GW and Bi_sv_GW at 900 eV": -29.1}}, {"distance_Å": 1.2, "all_electrons_eV": 58.01, "VASP_eV": {"Al and Bi at 400 eV": 38.7, "Al and Bi_d at 400 eV": 45.07, "Al_sv_GW and Bi_sv_GW at 900 eV": 47.73}, "error_in_%": {"Al and Bi at 400 eV": -33.3, "Al and Bi_d at 400 eV": -22.3, "Al_sv_GW and Bi_sv_GW at 900 eV": -17.7}}, {"distance_Å": 1.3, "all_electrons_eV": 38.62, "VASP_eV": {"Al and Bi at 400 eV": 29.22, "Al and Bi_d at 400 eV": 33.91, "Al_sv_GW and Bi_sv_GW at 900 eV": 36.65}, "error_in_%": {"Al and Bi at 400 eV": -24.4, "Al and Bi_d at 400 eV": -12.2, "Al_sv_GW and Bi_sv_GW at 900 eV": -5.1}}, {"distance_Å": 1.4, "all_electrons_eV": 25.73, "VASP_eV": {"Al and Bi at 400 eV": 21.4, "Al and Bi_d at 400 eV": 24.43, "Al_sv_GW and Bi_sv_GW at 900 eV": 25.96}, "error_in_%": {"Al and Bi at 400 eV": -16.8, "Al and Bi_d at 400 eV": -5.1, "Al_sv_GW and Bi_sv_GW at 900 eV": 0.9}}, {"distance_Å": 1.5, "all_electrons_eV": 16.95, "VASP_eV": {"Al and Bi at 400 eV": 15.07, "Al and Bi_d at 400 eV": 16.78, "Al_sv_GW and Bi_sv_GW at 900 eV": 17.28}, "error_in_%": {"Al and Bi at 400 eV": -11.1, "Al and Bi_d at 400 eV": -1.0, "Al_sv_GW and Bi_sv_GW at 900 eV": 2.0}}, {"distance_Å": 1.6, "all_electrons_eV": 10.85, "VASP_eV": {"Al and Bi at 400 eV": 10.1, "Al and Bi_d at 400 eV": 10.93, "Al_sv_GW and Bi_sv_GW at 900 eV": 11.07}, "error_in_%": {"Al and Bi at 400 eV": -7.0, "Al and Bi_d at 400 eV": 0.7, "Al_sv_GW and Bi_sv_GW at 900 eV": 2.0}}, {"distance_Å": 1.8, "all_electrons_eV": 3.595, "VASP_eV": {"Al and Bi at 400 eV": 3.554, "Al and Bi_d at 400 eV": 3.627, "Al_sv_GW and Bi_sv_GW at 900 eV": 3.659}, "error_in_%": {"Al and Bi at 400 eV": -1.1, "Al and Bi_d at 400 eV": 0.9, "Al_sv_GW and Bi_sv_GW at 900 eV": 1.8}}, {"distance_Å": 2.0, "all_electrons_eV": 0.039, "VASP_eV": {"Al and Bi at 400 eV": 0.122, "Al and Bi_d at 400 eV": 0.041, "Al_sv_GW and Bi_sv_GW at 900 eV": 0.061}}, {"distance_Å": 2.2, "all_electrons_eV": -1.625, "VASP_eV": {"Al and Bi at 400 eV": -1.551, "Al and Bi_d at 400 eV": -1.624, "Al_sv_GW and Bi_sv_GW at 900 eV": -1.611}}]}, "run_times": ["a free atom's levels in PySCF, in r²SCAN and then Hartree–Fock, to choose its frozen core, 2 runs (1 atoms): 2 to 11 s each on 16 vCPUs (AMD EPYC, Intel Xeon).", "all-electron runs of a free atom in PySCF: a search of its configurations in r²SCAN, and then LDA, PBE0, ωB97M-V, Hartree–Fock, MP2 and CCSD(T), 2 runs (1 atoms): 7 to 89 s each on 16 vCPUs (AMD EPYC).", "all-electron runs of the pair at each distance in PySCF: a search of its configurations in r²SCAN, and then LDA, PBE0, ωB97M-V, Hartree–Fock, MP2 and CCSD(T) (2 atoms): 2,043 s on 32 vCPUs (AMD EPYC).", "a search of the pair's configurations, in all-electron Hartree–Fock in PySCF (2 atoms): 1,459 s on 16 vCPUs (AMD EPYC).", "all-electron r²SCAN single points without spin in PySCF, of the pair and its atoms (2 atoms): 136 s on 16 vCPUs (AMD EPYC)."]}